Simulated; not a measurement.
{"material": "Fm-3m Co(100) on I4/mmm NbPd₃(001)", "family": "joints between two conductors", "design": {"substrate": "NbPd3", "film": "Co Fm-3m", "fit": 1}, "method": "One abrupt interface between two stoichiometric slabs in vacuum, at 0 K, with the film strained to the substrate. Indices are on the axes of each space group's standard setting. Each crystal was relaxed beforehand in r²SCAN+rVV10 in VASP. The learned potential PET-MAD ranked its faces and endings, and with D3 chose the arrangement, and but for magnetic metals and some other magnets set the film's thinning and inner displacements and each slab's far face, which DFT holds as they are. r²SCAN+rVV10 in our DFT code (PAW, 480 eV, dipole correction) relaxed up to 6 Å on each side of the interface, and the same atoms of each slab alone, for up to three pairs of endings. The values are those of the pair with the highest work of separation less the cost of its two cuts, which is the potential's less what the bare slabs gain in DFT.", "check_against_measurements": {"summary": "The works were compared with published values for 30 pairs. The 6 pairs of solid elements, whose values rest on estimated surface energies, were 0.27 J/m² off (root mean square), but the 24 of a metal on a carbide, nitride or boride, mostly measured as liquid drops and then raised by 28% (the median by which the solid metals' calculated surface energies exceed their liquids' measured surface tensions), were 1.3 J/m² too high on average, and their differences hardly beat predicting none (1.15 against 1.26 J/m²). The work functions of 41 faces, nearly all of elements, were 0.31 eV off, and 0.11 eV too low on average. Works between other compounds, and the distance, are unchecked. About a fifth of the library was added after this comparison: most of its magnets, ordered alloys and semimetals, every crystal of over 24 atoms, and those with Pr, Nd or a noble gas.", "properties": {"work of separation": {"bar": "missed, with an error in a change of 1.18 J/m², against a bar of 0.45 and 1.44 for predicting no change", "least_change_taken_as_resolved": "1.45 J/m²"}, "contact potential": {"bar": "missed, with an error in a change of 0.41 eV, against a bar of 0.30 and 0.82 for predicting no change", "least_change_taken_as_resolved": "0.45 eV"}}}, "warnings": ["Nothing tests how far the two crystals would react in time, or whether this interface could be grown. Other faces, endings or oxygen contents can give very different values."], "substrate": {"formula": "NbPd3", "space_group": "I4/mmm", "lattice_lengths_A": [3.896, 3.896, 7.995], "face": "(001)", "cells_in_the_ending": 1, "outer_planes_before_relaxing": "NbPd, Pd₂ at 2.0 Å", "on_the_relaxed_bare_face": "each element's outermost atom lies at a depth of 0.0 Å for Pd and 0.0 Å for Nb", "bare_work_function_eV": 4.78}, "film": {"formula": "Co", "space_group": "Fm-3m", "lattice_lengths_A": [3.502, 3.502, 3.502], "face": "(100)", "cells_in_the_ending": 1, "outer_planes_before_relaxing": "Co, Co at 1.8 Å", "note": "The lattice lengths are the unstrained crystal's, and the bare levels the strained film's.", "bare_work_function_eV": 4.48}, "fit": "5 cells of Co(100) on 2 of NbPd₃(001), with [031] along [110], in 30.4 Å² and 59 atoms; the film is strained by −0.5% and −0.5% in the plane and +0.5% along its normal", "values": {"work_of_separation_J_per_m2": 4.55, "shortest_distance_across_A": 2.46, "contact_potential_eV": -0.3}, "standard_errors": {}, "definitions": {"work_of_separation_J_per_m2": "The energy to part the interface into two relaxed slabs, with the film still strained.", "shortest_distance_across_A": "The shortest distance between an atom of the substrate and one of the film.", "contact_potential_eV": "The film's work function less the substrate's, on the bare faces that join."}, "search": ["the learned potential PET-MAD, with D3's dispersion, relaxed 32 placings of 2 pairs of endings, and has a work of separation of 5.71 J/m² for this one", "NbPd₃ ends, before relaxing and in one cell of its face, in NbPd, Pd₂ at 2.0 Å", "the potential has no spin, and was given Ni in place of Co", "in the search, ferromagnetic Co kept its bulk's structure throughout"], "other_endings": [], "bonding": "shortest distance across 2.46 Å (Co–Nb, the film's atom first); contacts within 1.17 times their covalent radii and 0.7 Å of both atoms' shortest: Co–Nb 26.3 per nm² at 2.46–3.09 Å, Co–Pd 26.3 per nm² at 2.47–2.97 Å", "structure": {"cell_A": [[3.896, 3.896, 0.0], [-3.896, 3.896, 0.0], [0.0, 0.0, 35.84]], "symbols": "Pd Pd Nb Pd Pd Pd Nb Pd Pd Pd Nb Pd Pd Pd Nb Pd Pd Pd Nb Pd Pd Pd Nb Pd Co Co Co Co Co Co Co Co Co Co Co Co Co Co Co Co Co Co Co Co Co Co Co Co Co Co Co Co Co Co Co Co Co Co Co", "substrate_atoms": 24, "positions_from_the_learned_potential_A": [[-1.95, 3.9, 6.67], [0.0, 1.95, 6.67], [0.0, 0.0, 8.52], [1.95, 1.95, 8.54], [0.0, 1.95, 10.54], [-1.95, 3.9, 10.54], [1.93, 1.95, 12.54], [3.88, 3.91, 12.53], [-1.94, 3.89, 14.36], [0.0, 1.95, 14.63], [3.48, 3.8, 16.67], [-1.87, 5.35, 16.61], [1.95, 3.9, 6.67], [0.0, 5.85, 6.67], [0.0, 3.9, 8.52], [-1.95, 1.95, 8.54], [0.0, 5.84, 10.54], [1.95, 3.9, 10.54], [-1.93, 1.94, 12.54], [0.02, 3.89, 12.53], [1.95, 3.89, 14.49], [0.0, 5.84, 14.54], [0.41, 3.98, 16.67], [-2.02, 2.44, 16.61], [-0.0, 5.84, 29.17], [0.78, 4.28, 27.41], [-0.0, 5.84, 25.65], [0.78, 4.28, 23.89], [-0.0, 5.84, 22.13], [0.78, 4.28, 20.37], [-0.0, 5.84, 18.61], [2.34, 5.06, 29.17], [3.11, 3.5, 27.41], [2.34, 5.06, 25.65], [3.11, 3.5, 23.89], [2.34, 5.06, 22.13], [3.11, 3.5, 20.37], [2.34, 5.06, 18.61], [-0.78, 3.5, 29.17], [-0.0, 1.95, 27.41], [-0.78, 3.5, 25.65], [-0.0, 1.95, 23.89], [-0.78, 3.5, 22.13], [-0.0, 1.95, 20.37], [-0.78, 3.5, 18.61], [1.56, 2.73, 29.17], [-1.56, 5.06, 27.41], [1.56, 2.73, 25.65], [-1.56, 5.06, 23.89], [1.56, 2.73, 22.13], [-1.56, 5.06, 20.37], [1.56, 2.73, 18.61], [-3.12, 4.28, 29.17], [-2.34, 2.73, 27.41], [-3.12, 4.28, 25.65], [-2.34, 2.73, 23.89], [-3.12, 4.28, 22.13], [-2.34, 2.73, 20.37], [-3.12, 4.28, 18.61]], "relaxed_positions_A": [[-1.95, 3.9, 6.67], [0.0, 1.95, 6.67], [0.0, 0.0, 8.52], [1.95, 1.95, 8.54], [0.0, 1.95, 10.54], [-1.95, 3.9, 10.54], [1.95, 1.92, 12.53], [3.88, 3.91, 12.52], [-1.95, 3.89, 14.38], [0.0, 1.95, 14.61], [3.51, 3.87, 16.57], [-1.87, 5.37, 16.63], [1.95, 3.9, 6.67], [0.0, 5.85, 6.67], [0.0, 3.9, 8.52], [-1.95, 1.95, 8.54], [0.0, 5.84, 10.54], [1.95, 3.9, 10.54], [-1.94, 1.97, 12.53], [0.01, 3.88, 12.52], [1.95, 3.9, 14.43], [0.0, 5.84, 14.53], [0.38, 3.91, 16.57], [-2.03, 2.42, 16.63], [-0.0, 5.84, 29.19], [0.78, 4.28, 27.43], [-0.0, 5.84, 25.67], [0.78, 4.28, 23.91], [-0.0, 5.84, 22.15], [0.77, 4.29, 20.39], [-0.0, 5.84, 18.55], [2.34, 5.06, 29.19], [3.11, 3.51, 27.43], [2.34, 5.06, 25.67], [3.11, 3.51, 23.91], [2.34, 5.06, 22.15], [3.12, 3.5, 20.4], [2.34, 5.03, 18.69], [-0.78, 3.51, 29.19], [-0.0, 1.95, 27.43], [-0.78, 3.51, 25.67], [-0.0, 1.95, 23.91], [-0.78, 3.5, 22.14], [-0.0, 1.95, 20.39], [-0.82, 3.5, 18.68], [1.56, 2.73, 29.19], [-1.56, 5.06, 27.43], [1.56, 2.73, 25.67], [-1.56, 5.06, 23.91], [1.55, 2.73, 22.15], [-1.53, 5.07, 20.41], [1.55, 2.76, 18.69], [-3.12, 4.28, 29.19], [-2.34, 2.73, 27.43], [-3.12, 4.28, 25.67], [-2.34, 2.73, 23.91], [-3.12, 4.29, 22.14], [-2.37, 2.72, 20.41], [-3.09, 4.29, 18.68]], "largest_force_eV_per_A": 0.035}, "run_times": ["structure search with the learned potential PET-MAD and D3 (59 atoms): 109 s on 16 vCPUs (AMD EPYC).", "r²SCAN+rVV10 relaxation of a slab in our DFT code, 3 runs (24 to 59 atoms): 30 to 510 s each on 16 vCPUs (AMD EPYC).", "r²SCAN+rVV10 single point of a slab in our DFT code, 3 runs (24 to 59 atoms): 19 to 308 s each on 16 vCPUs (AMD EPYC)."]}